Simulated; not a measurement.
{"material": "amorphous Si₀.₇Ge₀.₃O₂ on Si", "family": "amorphous insulators on silicon, germanium and other cubic channels", "design": {"channel": "Si", "host": "Si", "guest": "Ge", "share": 0.3, "nitrogen": 0}, "what": "one periodic stack of amorphous Si₀.₇Ge₀.₃O₂ and Si(001), with two interfaces", "formula": "Ge13O102Si118", "method": "A stack is periodic, with two abrupt interfaces on Si(001), and has no native oxide, interlayer, hydrogen or fixed charge. The insulator has just enough extra anions to take the electrons of the faces' cut bonds. The insulator was melted and quenched between the faces by the learned potential PET-MAD, with every mass set to 25 u, under restraints that keep the channel whole, its back bonds free of anions, the anions apart and the film unpolarised. Then r²SCAN relaxed it for up to about eight steps at one k-point, with the channel's inner planes held, and lined up the two sides by the potentials at their atoms. The insulator's edges are medians over 6 cells of the glass alone, which PET-MAD quenched and r²SCAN relaxed. They are from PBE0 with 1/ε∞ of exact exchange, in one snapshot of PET-MAD's zero-point and 300 K vibrations. The channel's edges are HSE06's at r²SCAN's lattice, with the valence edge raised as spin–orbit coupling raises r²SCAN's. The code is our DFT code, but for the channel's lattice and spin–orbit shift and the glass's ε∞, which are VASP's.", "check_against_measurements": {"summary": "This method failed its check, against internal photoemission from one group on 12 channels and photoemission from seven groups on silicon. Between channels, a change in the insulator's conduction edge over the channel's valence edge was 0.68 eV off (root mean square), where 0.5 was allowed and predicting no change gives 0.70. A change of insulator was 0.69 eV off for electrons, against 0.64, and 0.87 for holes, against 0.92. Without silica, both were about twice as far off as predicting no change. Against internal photoemission, the conduction edges of insulators other than silica lay 0.5 eV too low on silicon, on average, and 0.5 eV too high on germanium. Barriers for holes were 0.7 eV too high on average, and Al₂O₃'s and HfO₂'s on silicon 0.9 to 2.3 eV too high. Nine of the alloy channels weren't compared, SiGe among them. The channel's gap, which the barrier for electrons subtracts, is unchecked, as are the density, the permittivity and the bonds.", "properties": {}}, "caveats": ["The potential feels no long-range field, and it sets where the ions near the interface end up, and so the interface's dipole. Melting eight pairs again in r²SCAN moved their mean barriers by up to 0.7 eV, and the standard errors leave that out.", "A stack has a gap if r²SCAN gives it over 0.3 eV at its one k-point. The others are averaged in, and the mean is unsound if they are the majority.", "By our own rule, a cell is partly crystallised if its cations' strongest Bragg peak is over half a perfect crystal's. Glassy ones have 0.15 to 0.4 of it, and some lie between.", "The hybrid's gaps of these glasses can miss those of real films by about 2 eV either way. Silica's is 9.9 eV against a measured 8.9 (Afanas'ev and Stesmans, 2000)."], "against_photoemission": "This very pair wasn't compared. In the check's SiO₂ on Si, the insulator's conduction edge over the channel's valence edge is 0.11 eV below the median of 3 series of measurements (whose values span 0.2 eV), and the barrier for holes is 1.13 eV above the median of 5 series of measurements (whose values span 0.5 eV). This design may miss by another amount.", "this_stack": {"electron_barrier_ev": 2.102, "hole_barrier_ev": 4.936, "r2scan_gap_at_one_k_point_ev": 0.113}, "mean_of_all_stacks": {"electron_barrier_ev": 2.339, "hole_barrier_ev": 4.699, "percent_with_a_gap": 60.0}, "partly_crystallised": false, "strongest_bragg_peak_of_the_cations": 0.223, "mean_atom_of_the_channel_faces": {"bonds_to_insulator_anions": 2.125, "bonds_to_insulator_cations": 0.062, "bonds_along_the_face": 0.0, "share_with_under_four_bonds": 0.0}, "largest_force_left_ev_angstrom": 0.455, "quench_ps": 13.8, "structure_from_learned_potential": {"lattice_angstrom": [[10.88, 0.0, 0.0], [0.0, 10.88, 0.0], [0.0, 0.0, 34.304]], "sites_fractional": [["Si", 0.9529, 0.93, 0.3982], ["Si", 0.3104, 0.2967, 0.4014], ["Si", 0.0112, 0.5196, 0.3945], ["Si", 0.2153, 0.7269, 0.3934], ["Si", 0.5225, 0.0425, 0.3994], ["Si", 0.7501, 0.2272, 0.3892], ["Si", 0.5107, 0.508, 0.3857], ["Si", 0.7117, 0.7316, 0.4076], ["Si", 0.1329, 0.3719, 0.3621], ["Si", 0.3765, 0.1351, 0.3579], ["Si", 0.1099, 0.8646, 0.3537], ["Si", 0.3692, 0.6312, 0.3545], ["Si", 0.6352, 0.3712, 0.3521], ["Si", 0.8852, 0.1024, 0.3568], ["Si", 0.6122, 0.87, 0.3637], ["Si", 0.8577, 0.6269, 0.3599], ["Si", 0.0063, 0.2447, 0.3202], ["Si", 0.2463, 0.0009, 0.3195], ["Si", 0.9875, 0.7399, 0.3159], ["Si", 0.2466, 0.4969, 0.3176], ["Si", 0.5005, 0.249, 0.3156], ["Si", 0.7438, 0.9904, 0.3191], ["Si", 0.4974, 0.7558, 0.3178], ["Si", 0.7541, 0.5021, 0.3156], ["Si", 0.125, 0.125, 0.2775], ["Si", 0.375, 0.375, 0.2775], ["Si", 0.125, 0.625, 0.2775], ["Si", 0.375, 0.875, 0.2775], ["Si", 0.625, 0.125, 0.2775], ["Si", 0.875, 0.375, 0.2775], ["Si", 0.625, 0.625, 0.2775], ["Si", 0.875, 0.875, 0.2775], ["Si", 0.0, 0.0, 0.2379], ["Si", 0.25, 0.25, 0.2379], ["Si", 0.0, 0.5, 0.2379], ["Si", 0.25, 0.75, 0.2379], ["Si", 0.5, 0.0, 0.2379], ["Si", 0.75, 0.25, 0.2379], ["Si", 0.5, 0.5, 0.2379], ["Si", 0.75, 0.75, 0.2379], ["Si", 0.125, 0.375, 0.1982], ["Si", 0.375, 0.125, 0.1982], ["Si", 0.125, 0.875, 0.1982], ["Si", 0.375, 0.625, 0.1982], ["Si", 0.625, 0.375, 0.1982], ["Si", 0.875, 0.125, 0.1982], ["Si", 0.625, 0.875, 0.1982], ["Si", 0.875, 0.625, 0.1982], ["Si", 0.0, 0.25, 0.1586], ["Si", 0.25, 0.0, 0.1586], ["Si", 0.0, 0.75, 0.1586], ["Si", 0.25, 0.5, 0.1586], ["Si", 0.5, 0.25, 0.1586], ["Si", 0.75, 0.0, 0.1586], ["Si", 0.5, 0.75, 0.1586], ["Si", 0.75, 0.5, 0.1586], ["Si", 0.125, 0.125, 0.1189], ["Si", 0.375, 0.375, 0.1189], ["Si", 0.125, 0.625, 0.1189], ["Si", 0.375, 0.875, 0.1189], ["Si", 0.625, 0.125, 0.1189], ["Si", 0.875, 0.375, 0.1189], ["Si", 0.625, 0.625, 0.1189], ["Si", 0.875, 0.875, 0.1189], ["Si", 0.0095, 0.996, 0.0803], ["Si", 0.255, 0.2424, 0.0779], ["Si", 0.9982, 0.5009, 0.0762], ["Si", 0.2465, 0.7525, 0.0796], ["Si", 0.4991, 0.0062, 0.0789], ["Si", 0.7466, 0.258, 0.0782], ["Si", 0.5057, 0.4984, 0.0811], ["Si", 0.7541, 0.7487, 0.0796], ["Si", 0.1331, 0.3728, 0.0392], ["Si", 0.3789, 0.1204, 0.0343], ["Si", 0.1409, 0.8866, 0.0372], ["Si", 0.3813, 0.6261, 0.0449], ["Si", 0.6313, 0.3949, 0.0362], ["Si", 0.8833, 0.1291, 0.0455], ["Si", 0.6379, 0.8877, 0.043], ["Si", 0.8739, 0.634, 0.0348], ["Si", 0.0196, 0.2258, 0.0036], ["Si", 0.3135, 0.9464, 0.9816], ["Si", 0.9836, 0.7871, 1.0], ["Si", 0.2799, 0.4866, 0.0043], ["Si", 0.4895, 0.2858, 0.9989], ["Si", 0.7841, 0.9955, 0.0039], ["Si", 0.5123, 0.7548, 0.0098], ["Si", 0.7143, 0.5583, 0.9894], ["O", 0.7893, 0.2738, 0.824], ["O", 0.4103, 0.991, 0.8053], ["O", 0.6378, 0.669, 0.6723], ["Si", 0.6268, 0.6834, 0.4958], ["O", 0.024, 0.7238, 0.7609], ["Ge", 0.1916, 0.4429, 0.5565], ["O", 0.8099, 0.842, 0.7962], ["Si", 0.3821, 0.1527, 0.633], ["O", 0.8078, 0.4965, 0.5737], ["O", 0.7049, 0.3235, 0.6156], ["Si", 0.2774, 0.182, 0.7172], ["O", 0.5374, 0.3, 0.473], ["Si", 0.2353, 0.8632, 0.5937], ["O", 0.8376, 0.8422, 0.4084], ["O", 0.3407, 0.6851, 0.9252], ["O", 0.7384, 0.6731, 0.5268], ["O", 0.8343, 0.5959, 0.7726], ["Ge", 0.1023, 0.0096, 0.5319], ["O", 0.3813, 0.3867, 0.9862], ["O", 0.1737, 0.2078, 0.9172], ["O", 0.6498, 0.2586, 0.7633], ["O", 0.0278, 0.727, 0.9588], ["O", 0.7428, 0.5354, 0.943], ["O", 0.1999, 0.5716, 0.9751], ["Si", 0.9969, 0.9712, 0.8733], ["Si", 0.4924, 0.9398, 0.841], ["Ge", 0.3024, 0.5742, 0.8918], ["Ge", 0.5955, 0.3118, 0.6516], ["Si", 0.3346, 0.6074, 0.6095], ["Ge", 0.2649, 0.8443, 0.6757], ["O", 0.7507, 0.2254, 0.9027], ["O", 0.3084, 0.146, 0.5919], ["Si", 0.4727, 0.7834, 0.5627], ["O", 0.5567, 0.8426, 0.5974], ["O", 0.431, 0.8353, 0.6665], ["O", 0.1903, 0.9503, 0.4938], ["O", 0.2423, 0.8039, 0.4339], ["Si", 0.8773, 0.364, 0.4594], ["Ge", 0.5508, 0.1905, 0.73], ["O", 0.6203, 0.3728, 0.543], ["O", 0.9481, 0.4666, 0.4337], ["O", 0.2286, 0.2818, 0.8488], ["O", 0.0652, 0.4465, 0.7661], ["O", 0.6282, 0.1964, 0.6853], ["O", 0.9762, 0.2928, 0.486], ["O", 0.5806, 0.2551, 0.9614], ["O", 0.03, 0.8268, 0.8706], ["O", 0.3147, 0.3603, 0.5361], ["O", 0.4602, 0.5981, 0.7222], ["O", 0.4306, 0.6442, 0.5751], ["Si", 0.0428, 0.3004, 0.7571], ["Si", 0.2757, 0.2861, 0.8937], ["O", 0.1474, 0.255, 0.7254], ["Ge", 0.0932, 0.2001, 0.8418], ["Si", 0.8528, 0.5976, 0.543], ["Ge", 0.9778, 0.2408, 0.5343], ["O", 0.8114, 0.4384, 0.8764], ["O", 0.163, 0.161, 0.5315], ["O", 0.2823, 0.4263, 0.9079], ["O", 0.8775, 0.6576, 0.8911], ["Ge", 0.8611, 0.7524, 0.7568], ["O", 0.4015, 0.5719, 0.8525], ["Si", 0.8291, 0.2944, 0.8688], ["Si", 0.7743, 0.972, 0.8161], ["O", 0.412, 0.5816, 0.6485], ["Ge", 0.994, 0.5794, 0.7833], ["O", 0.213, 0.8688, 0.9559], ["O", 0.1181, 0.6193, 0.4069], ["O", 0.6595, 0.904, 0.6654], ["O", 0.5499, 0.6336, 0.7973], ["O", 0.4128, 0.1361, 0.5127], ["Si", 0.7857, 0.2238, 0.7793], ["Si", 0.7404, 0.3627, 0.5719], ["O", 0.1138, 0.9034, 0.5693], ["O", 0.0582, 0.3557, 0.5625], ["O", 0.8941, 0.2793, 0.7504], ["O", 0.1759, 0.5751, 0.5276], ["O", 0.4095, 0.9879, 0.8768], ["O", 0.6401, 0.6091, 0.8727], ["Si", 0.4014, 0.9744, 0.7589], ["O", 0.2834, 0.0477, 0.7401], ["Si", 0.1342, 0.8579, 0.462], ["Ge", 0.3124, 0.2035, 0.5453], ["O", 0.237, 0.7231, 0.613], ["O", 0.5314, 0.7742, 0.5192], ["Si", 0.436, 0.0795, 0.912], ["O", 0.604, 0.661, 0.9859], ["Si", 0.6903, 0.7906, 0.6942], ["O", 0.2416, 0.9451, 0.6326], ["O", 0.9678, 0.6876, 0.5567], ["O", 0.3486, 0.8683, 0.5626], ["Si", 0.6139, 0.4059, 0.4967], ["Si", 0.6717, 0.1625, 0.9372], ["Ge", 0.5031, 0.7104, 0.755], ["O", 0.6408, 0.1328, 0.4001], ["O", 0.6343, 0.9805, 0.8329], ["O", 0.1063, 0.1108, 0.9843], ["O", 0.6325, 0.7898, 0.7384], ["O", 0.8234, 0.267, 0.4278], ["O", 0.5644, 0.5463, 0.4901], ["O", 0.316, 0.2374, 0.4455], ["O", 0.8309, 0.261, 0.5542], ["Si", 0.0592, 0.1476, 0.9398], ["Si", 0.5319, 0.9074, 0.64], ["O", 0.7545, 0.0841, 0.9669], ["Si", 0.523, 0.5755, 0.6797], ["O", 0.2913, 0.156, 0.6708], ["O", 0.0669, 0.7469, 0.4852], ["O", 0.3893, 0.8252, 0.7538], ["O", 0.6814, 0.7423, 0.4556], ["Si", 0.5279, 0.6516, 0.8438], ["O", 0.0355, 0.9407, 0.4379], ["O", 0.4066, 0.2203, 0.8991], ["O", 0.974, 0.2571, 0.8717], ["O", 0.6086, 0.6026, 0.4049], ["O", 0.3571, 0.052, 0.9506], ["O", 0.5864, 0.4424, 0.6798], ["O", 0.8351, 0.7904, 0.7076], ["O", 0.9567, 0.0754, 0.5312], ["O", 0.9681, 0.2556, 0.9583], ["O", 0.4296, 0.8505, 0.9845], ["O", 0.4018, 0.2576, 0.7308], ["Si", 0.0479, 0.6434, 0.5178], ["O", 0.9386, 0.5448, 0.5064], ["O", 0.487, 0.0476, 0.6338], ["O", 0.5245, 0.0336, 0.7392], ["O", 0.2502, 0.4881, 0.6013], ["O", 0.4963, 0.7942, 0.849], ["O", 0.0667, 0.2105, 0.7932], ["O", 0.1376, 0.6344, 0.8969], ["Si", 0.4388, 0.1864, 0.4689], ["Ge", 0.1876, 0.7099, 0.9473], ["O", 0.5815, 0.0628, 0.918], ["O", 0.8774, 0.8882, 0.9886], ["O", 0.453, 0.2844, 0.6305], ["O", 0.4785, 0.0623, 0.4449], ["O", 0.9987, 0.0322, 0.917], ["O", 0.7987, 0.0755, 0.7829], ["O", 0.0304, 0.5977, 0.833], ["Si", 0.7634, 0.5621, 0.8964], ["O", 0.4085, 0.4113, 0.4059], ["Si", 0.0117, 0.6796, 0.8719], ["O", 0.1047, 0.0427, 0.8497], ["O", 0.7548, 0.4109, 0.4814], ["O", 0.8632, 0.9946, 0.8538]]}, "structure_after_r2scan": {"lattice_angstrom": [[10.88, 0.0, 0.0], [0.0, 10.88, 0.0], [0.0, 0.0, 34.304]], "sites_fractional": [["Si", 0.9489, 0.9328, 0.3968], ["Si", 0.3065, 0.3012, 0.4001], ["Si", 0.0084, 0.5229, 0.3939], ["Si", 0.2128, 0.7289, 0.393], ["Si", 0.5205, 0.0474, 0.3985], ["Si", 0.7465, 0.229, 0.388], ["Si", 0.5091, 0.5093, 0.3854], ["Si", 0.709, 0.7343, 0.4062], ["Si", 0.1293, 0.3738, 0.3622], ["Si", 0.3742, 0.1389, 0.3575], ["Si", 0.108, 0.8666, 0.3536], ["Si", 0.3677, 0.6339, 0.3547], ["Si", 0.6322, 0.3722, 0.3516], ["Si", 0.8819, 0.1042, 0.3564], ["Si", 0.6085, 0.8738, 0.3635], ["Si", 0.8563, 0.629, 0.3594], ["Si", 0.005, 0.2448, 0.3199], ["Si", 0.2463, 0.0013, 0.3192], ["Si", 0.9876, 0.74, 0.3157], ["Si", 0.2462, 0.4977, 0.3178], ["Si", 0.5003, 0.2494, 0.3151], ["Si", 0.7425, 0.9902, 0.3188], ["Si", 0.4974, 0.756, 0.3176], ["Si", 0.7536, 0.502, 0.3155], ["Si", 0.125, 0.125, 0.2775], ["Si", 0.375, 0.375, 0.2775], ["Si", 0.125, 0.625, 0.2775], ["Si", 0.375, 0.875, 0.2775], ["Si", 0.625, 0.125, 0.2775], ["Si", 0.875, 0.375, 0.2775], ["Si", 0.625, 0.625, 0.2775], ["Si", 0.875, 0.875, 0.2775], ["Si", 0.0, 0.0, 0.2379], ["Si", 0.25, 0.25, 0.2379], ["Si", 0.0, 0.5, 0.2379], ["Si", 0.25, 0.75, 0.2379], ["Si", 0.5, 0.0, 0.2379], ["Si", 0.75, 0.25, 0.2379], ["Si", 0.5, 0.5, 0.2379], ["Si", 0.75, 0.75, 0.2379], ["Si", 0.125, 0.375, 0.1982], ["Si", 0.375, 0.125, 0.1982], ["Si", 0.125, 0.875, 0.1982], ["Si", 0.375, 0.625, 0.1982], ["Si", 0.625, 0.375, 0.1982], ["Si", 0.875, 0.125, 0.1982], ["Si", 0.625, 0.875, 0.1982], ["Si", 0.875, 0.625, 0.1982], ["Si", 0.0, 0.25, 0.1586], ["Si", 0.25, 0.0, 0.1586], ["Si", 0.0, 0.75, 0.1586], ["Si", 0.25, 0.5, 0.1586], ["Si", 0.5, 0.25, 0.1586], ["Si", 0.75, 0.0, 0.1586], ["Si", 0.5, 0.75, 0.1586], ["Si", 0.75, 0.5, 0.1586], ["Si", 0.125, 0.125, 0.1189], ["Si", 0.375, 0.375, 0.1189], ["Si", 0.125, 0.625, 0.1189], ["Si", 0.375, 0.875, 0.1189], ["Si", 0.625, 0.125, 0.1189], ["Si", 0.875, 0.375, 0.1189], ["Si", 0.625, 0.625, 0.1189], ["Si", 0.875, 0.875, 0.1189], ["Si", 0.0057, 0.0001, 0.0802], ["Si", 0.2527, 0.2406, 0.0773], ["Si", 0.9968, 0.4995, 0.0762], ["Si", 0.2473, 0.7512, 0.0797], ["Si", 0.5007, 0.0039, 0.0796], ["Si", 0.7446, 0.259, 0.0787], ["Si", 0.5048, 0.5004, 0.0808], ["Si", 0.755, 0.7459, 0.0796], ["Si", 0.1274, 0.3688, 0.0389], ["Si", 0.3838, 0.1171, 0.0338], ["Si", 0.1195, 0.8655, 0.0379], ["Si", 0.3811, 0.6282, 0.0441], ["Si", 0.6274, 0.3919, 0.0359], ["Si", 0.8744, 0.1269, 0.0452], ["Si", 0.6367, 0.8844, 0.0443], ["Si", 0.8645, 0.6226, 0.0334], ["Si", 0.014, 0.2185, 0.0046], ["Si", 0.3423, 0.9617, 0.9851], ["Si", 0.9624, 0.7802, 0.0001], ["Si", 0.2783, 0.4825, 0.0066], ["Si", 0.487, 0.2855, 0.9987], ["Si", 0.7739, 0.9941, 0.0037], ["Si", 0.5156, 0.7554, 0.0089], ["Si", 0.7053, 0.5493, 0.9891], ["O", 0.7729, 0.2654, 0.8219], ["O", 0.4091, 0.9914, 0.7992], ["O", 0.6194, 0.6656, 0.6711], ["Si", 0.6134, 0.6882, 0.4934], ["O", 0.0051, 0.722, 0.7559], ["Ge", 0.1741, 0.4433, 0.5551], ["O", 0.7959, 0.8347, 0.7945], ["Si", 0.3639, 0.1511, 0.6296], ["O", 0.7947, 0.5039, 0.5735], ["O", 0.6889, 0.33, 0.6133], ["Si", 0.2643, 0.1779, 0.7145], ["O", 0.5279, 0.3023, 0.4717], ["Si", 0.2183, 0.8672, 0.592], ["O", 0.8345, 0.8444, 0.4082], ["O", 0.2922, 0.7167, 0.9213], ["O", 0.7202, 0.677, 0.5263], ["O", 0.8135, 0.5933, 0.7646], ["Ge", 0.0868, 0.0137, 0.5301], ["O", 0.3763, 0.3838, 0.9865], ["O", 0.1579, 0.2154, 0.919], ["O", 0.6389, 0.2403, 0.7604], ["O", 0.0297, 0.7433, 0.9582], ["O", 0.7311, 0.5265, 0.9421], ["O", 0.1993, 0.5712, 0.9765], ["Si", 0.9905, 0.9645, 0.8724], ["Si", 0.4864, 0.9461, 0.8364], ["Ge", 0.264, 0.5839, 0.8921], ["Ge", 0.5777, 0.3117, 0.6481], ["Si", 0.3166, 0.6087, 0.6074], ["Ge", 0.2463, 0.8364, 0.6723], ["O", 0.7341, 0.2141, 0.9003], ["O", 0.2898, 0.1442, 0.5889], ["Si", 0.4548, 0.7837, 0.5599], ["O", 0.5394, 0.8401, 0.5951], ["O", 0.4132, 0.832, 0.6641], ["O", 0.1782, 0.9467, 0.4944], ["O", 0.2364, 0.8051, 0.4341], ["Si", 0.8692, 0.3724, 0.4576], ["Ge", 0.5386, 0.1817, 0.7257], ["O", 0.6073, 0.3842, 0.5408], ["O", 0.9436, 0.4769, 0.4339], ["O", 0.211, 0.2902, 0.8515], ["O", 0.0491, 0.4448, 0.7628], ["O", 0.6146, 0.1959, 0.6813], ["O", 0.9651, 0.3001, 0.4852], ["O", 0.5735, 0.2561, 0.9602], ["O", 0.0213, 0.8189, 0.8702], ["O", 0.2997, 0.3633, 0.5354], ["O", 0.4434, 0.5929, 0.7208], ["O", 0.4111, 0.645, 0.5726], ["Si", 0.0316, 0.2971, 0.7558], ["Si", 0.2604, 0.2955, 0.8962], ["O", 0.1357, 0.2503, 0.7244], ["Ge", 0.08, 0.2025, 0.8424], ["Si", 0.837, 0.6049, 0.5422], ["Ge", 0.9613, 0.2454, 0.5328], ["O", 0.784, 0.4324, 0.8742], ["O", 0.1498, 0.1636, 0.5274], ["O", 0.2794, 0.4353, 0.9102], ["O", 0.8574, 0.6535, 0.8897], ["Ge", 0.8425, 0.7521, 0.7529], ["O", 0.375, 0.5925, 0.856], ["Si", 0.8099, 0.2894, 0.867], ["Si", 0.7689, 0.9667, 0.8145], ["O", 0.3942, 0.5825, 0.6464], ["Ge", 0.9716, 0.5768, 0.7774], ["O", 0.2194, 0.8628, 0.9903], ["O", 0.1161, 0.6213, 0.4064], ["O", 0.6389, 0.9016, 0.6634], ["O", 0.5226, 0.6308, 0.7979], ["O", 0.4031, 0.1399, 0.5113], ["Si", 0.7753, 0.2142, 0.7773], ["Si", 0.7258, 0.3712, 0.5697], ["O", 0.0969, 0.9106, 0.5687], ["O", 0.044, 0.3535, 0.5626], ["O", 0.8837, 0.2725, 0.7495], ["O", 0.1579, 0.5761, 0.5265], ["O", 0.4003, 0.0055, 0.8695], ["O", 0.618, 0.6083, 0.8731], ["Si", 0.3888, 0.968, 0.7536], ["O", 0.2694, 0.0412, 0.7359], ["Si", 0.125, 0.8585, 0.4609], ["Ge", 0.2976, 0.2053, 0.5423], ["O", 0.2213, 0.7266, 0.6117], ["O", 0.514, 0.7762, 0.5166], ["Si", 0.4174, 0.0787, 0.909], ["O", 0.6013, 0.6581, 0.9848], ["Si", 0.6696, 0.7891, 0.6923], ["O", 0.2257, 0.946, 0.6315], ["O", 0.9525, 0.6954, 0.5546], ["O", 0.3317, 0.8701, 0.5611], ["Si", 0.6027, 0.4114, 0.4939], ["Si", 0.6567, 0.1569, 0.9363], ["Ge", 0.4851, 0.7038, 0.7541], ["O", 0.6404, 0.1351, 0.4022], ["O", 0.6292, 0.986, 0.8303], ["O", 0.101, 0.1034, 0.985], ["O", 0.6149, 0.783, 0.7373], ["O", 0.8235, 0.2755, 0.4251], ["O", 0.5519, 0.5512, 0.4869], ["O", 0.3073, 0.2403, 0.4444], ["O", 0.8148, 0.2683, 0.5523], ["Si", 0.0504, 0.1412, 0.9408], ["Si", 0.5128, 0.9051, 0.6374], ["O", 0.7386, 0.0775, 0.966], ["Si", 0.5038, 0.5728, 0.6779], ["O", 0.2758, 0.1591, 0.6679], ["O", 0.0529, 0.7472, 0.4828], ["O", 0.3719, 0.8191, 0.7511], ["O", 0.673, 0.7483, 0.4543], ["Si", 0.5064, 0.6565, 0.8446], ["O", 0.0297, 0.9455, 0.4372], ["O", 0.388, 0.2229, 0.9021], ["O", 0.9559, 0.2566, 0.8706], ["O", 0.6103, 0.602, 0.4043], ["O", 0.3272, 0.0254, 0.9426], ["O", 0.5638, 0.4384, 0.6778], ["O", 0.8146, 0.7964, 0.7046], ["O", 0.9418, 0.0806, 0.5311], ["O", 0.9557, 0.2447, 0.9598], ["O", 0.449, 0.8569, 0.9799], ["O", 0.3903, 0.2492, 0.729], ["Si", 0.0316, 0.6464, 0.5159], ["O", 0.921, 0.5482, 0.5059], ["O", 0.4682, 0.0454, 0.6314], ["O", 0.5096, 0.0236, 0.7314], ["O", 0.2302, 0.491, 0.6001], ["O", 0.4907, 0.8028, 0.8477], ["O", 0.0609, 0.2149, 0.7934], ["O", 0.1044, 0.6002, 0.8895], ["Si", 0.43, 0.1883, 0.4672], ["Ge", 0.1877, 0.7221, 0.9598], ["O", 0.5594, 0.0588, 0.9196], ["O", 0.8641, 0.8856, 0.9873], ["O", 0.4373, 0.2816, 0.6264], ["O", 0.4712, 0.0642, 0.4438], ["O", 0.9963, 0.0248, 0.9166], ["O", 0.7996, 0.0675, 0.7811], ["O", 0.9889, 0.6023, 0.827], ["Si", 0.7436, 0.5576, 0.8953], ["O", 0.4065, 0.414, 0.406], ["Si", 0.9901, 0.6716, 0.8685], ["O", 0.0943, 0.0438, 0.8491], ["O", 0.7431, 0.415, 0.4786], ["O", 0.8565, 0.9859, 0.8527]]}, "definitions": "The barrier for holes is the channel's valence edge less the insulator's, and that for electrons is the insulator's conduction edge less the channel's. By our own rule, the glass's valence edge passes over one filled level for every 20 anions, which in oxides usually puts it 0.2 to 0.7 eV under the highest, and with nitrogen can put it further. Its conduction edge passes over up to as many empty levels that are spread over fewer than ten atoms.", "run_times": ["r²SCAN and HSE06 on the channel's crystal in our DFT code (8 atoms): 26 s on 16 vCPUs (Intel Xeon).", "melt, quench and vibrations of the glass with PET-MAD, 6 runs (120 atoms): 1,180 to 2,224 s each on 4 vCPUs (AMD EPYC, Intel Xeon).", "r²SCAN relaxation of the glass in our DFT code, 6 runs (120 atoms): 95 to 246 s each on 16 vCPUs (AMD EPYC, Intel Xeon).", "levels of the glass in our DFT code, once with HSE06 and twice with dielectric-dependent PBE0, 6 runs (120 atoms): 286 to 622 s each on 16 vCPUs (AMD EPYC).", "melt and quench of the insulator on the channel with PET-MAD, 10 runs (233 atoms): 927 to 1,444 s each on 16 vCPUs (AMD EPYC).", "r²SCAN relaxation of the stack in our DFT code, 10 runs (233 atoms): 106 to 284 s each on 16 vCPUs (AMD EPYC, Intel Xeon)."]}